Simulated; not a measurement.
{"formula": "GeSb4Te7", "space_group": "P-3m1", "property": "barrier to an ion's migration", "of": {"ion": "Ge", "charge": 2, "mechanism": "interstitial", "path": "the easiest"}, "method": {"name": "HSE06 in a supercell, on paths from nudged elastic bands in the learned potential PET-MAD", "program": "The DFT code, with UPET 0.3.1 and ASE 3.30 for the paths", "known_error": "In our tests on 21 barriers of charged defects in insulators, nearly all of them vacancies, HSE06 missed the measured one by 0.16 eV on average and was too low in 17, where r²SCAN missed by 0.13 eV."}, "notes": ["The barrier is the least energy, above the lowest form of one isolated interstitial, at which the hops that were found join into an endless path. The energy to make the interstitial, its binding to other defects, and zero-point motion are left out.", "The potential's own values, the hops' lengths and the size corrections come from structures that the learned potential PET-MAD relaxed and DFT didn't. The potential was trained on r²SCAN, and has no notion of charge.", "Each energy has its own size correction, for the strain between the defect and its periodic copies, which the potential finds in a cell of 324 atoms.", "HSE06 samples the supercell's whole zone with a mesh of 4 k-points.", "The limiting hop is that of DFT's path, and needn't be the one that sets the potential's own barrier.", "Fixed settings of the search for hops, unless a run says otherwise: BFGS relaxes the defect's forms to 0.015 eV/Å or for 150 steps, whichever comes first. A band starts with 5 to 9 images between its ends, and has springs of 1 eV/Å² and the improved tangent. FIRE moves it to 0.3 eV/Å or for 25 steps, and then, with its top image climbing and looser limits for the others, to 0.04 eV/Å or for 80 steps. A band that passes a resting place is split there. A top image that hasn't settled is then moved on its own, by BFGS. A hop is given up if its ends relax to other places, if over 0.12 eV/Å is left on its top image, or if an atom jumps over 2.2 Å between images. In a larger cell BFGS relaxes each form and saddle to 0.01 eV/Å or for 110 steps, with a saddle kept from moving along its band. Any band still running 120 minutes into the search is stopped, and so is any relaxation at 180 minutes.", "Fixed settings of DFT's correction of a hop: it takes up to 10 quasi-Newton steps, which start from the potential's force constants and move no atom over 0.2 Å. They end once the next is predicted to change the energy by under 0.02 eV, or 0.06 after the last that is allowed, and that change is added. A saddle whose first forces reach 0.15 eV/Å (rms) is also tested by a step off it, if any step is left. HSE06 takes its own such steps after the semilocal functional's, from that one's geometry and force constants wherever it has settled the cell.", "The values leave out spin–orbit coupling.", "The remaining notes are on the crystal's structure and ground state.", "Without spin–orbit coupling, a narrow gap in r²SCAN+rVV10 of a compound of Sb, Te, Hg or Tl can be too wide as well as too narrow.", "With spin–orbit coupling a gap in r²SCAN+rVV10 is usually too narrow, so it needn't be nearer the real one than the gap without."], "caution": "Some of these results are doubtful; see the notes after them.", "structure": {"cell": {"a": 4.27, "c": 24.055}, "sites": [["Ge", "1a", 0, 0, 0], ["Sb", "2d", "1/3", "2/3", 0.1528], ["Sb", "2d", "1/3", "2/3", 0.4176], ["Te", "1b", 0, 0, 0.5], ["Te", "2c", 0, 0, 0.2234], ["Te", "2d", "1/3", "2/3", 0.6533], ["Te", "2d", "1/3", "2/3", 0.9304]], "relaxed_in": "r²SCAN+rVV10", "starting_structure": "a calculated one from the Materials Project"}, "values": {"barrier_eV": 0.93, "path_crosses_the_crystal": "in the ab plane", "hops_calculated_in_DFT": [{"between": "form A and form C", "length_Å": 2.51, "saddle_above_the_lowest_form_eV": 0.93}, {"between": "form A and form B", "length_Å": 2.49, "saddle_above_the_lowest_form_eV": 0.95}], "neighbours_of_the_moving_ion": {"at_the_limiting_saddle": "3 Te at 2.62 to 2.75 Å, 1 more Te at 3.35 Å and 2 Sb at 3.56 to 4.02 Å", "nearest_other_atom_there": "Te at 3.84 Å", "nearest_Te_there_had_they_not_moved": "2.07 to 2.43 Å"}, "size_correction_in_the_barrier_eV": -0.04, "by_the_learned_potential_alone": {"barrier_eV": 0.84, "energies_along_the_limiting_hop_without_size_correction_eV": [0.0, 0.04, 0.17, 0.53, 0.91, 0.45, 0.39], "limiting_hop_bows_by_Å": 0.0}}, "ground_state": {"method": "r²SCAN+rVV10", "program": "dft", "energy_above_hull_meV_per_atom": 2, "magnetic_order": "none"}, "notes_on_the_results": {"notes": ["The supercell has 108 atoms and repeats every 12.8 Å, with the crystal's lattice held. The interstitial is made by adding Ge²⁺, against a uniform background charge, so no polaron goes with it. The lattice is r²SCAN+rVV10's, and HSE06's own could give another barrier. Nothing is added to HSE06 for the dispersion forces that the ground state's method has. The potential has no notion of charge, so its own energies may be those of another charge.", "As the potential relaxes it, without DFT, the interstitial can rest in several forms. Form A is at (0.33, 0.67, 0.28), with 6 Te at 2.87 to 3.01 Å and 2 Sb at 3.42 to 3.46 Å. Form B, which is 0.19 eV higher, is at (0.67, 0.33, 0.26), with 4 Te at 2.60 to 2.69 Å and 3 Sb at 3.68 Å. Form C, which is 0.28 eV higher, is at (0.00, 0.00, 0.31), with 4 Te at 2.60 to 2.70 Å and 3 Sb at 3.68 Å. Form D, which is 0.65 eV higher, is at (0.36, 0.18, 0.23), with 1 Te at 2.53 Å and 2 Sb at 2.76 Å (1 atom of Te has moved 1.4 Å).", "For comparison, r²SCAN+rVV10 by the DFT code puts the limiting saddle 0.91 eV above the same form of the interstitial, with the same correction for the cell's size, where HSE06 has 0.93.", "On the interstitial as r²SCAN+rVV10 had relaxed it, HSE06 found forces of 0.11 eV/Å (rms), and took 1 step, which moved atoms by up to 0.06 Å. On the saddle as r²SCAN+rVV10 had relaxed it, HSE06 found forces of 0.11 eV/Å (rms), and took 1 step, which moved atoms by up to 0.05 Å.", "To the potential this lattice is squeezed, with a mean pressure of 1.0 GPa, which can shift its own values.", "In the supercell the potential has 0.86 eV for the saddle that limits its own easiest path, and on the same structures, with no atom moved, a second potential, PET-OMat, has 0.89 eV.", "The search follows a limited number of forms and hops, and can miss a lower path. Of 8 candidate hops, 4 were followed to a saddle, and 1 of those proved to be several hops in a row."]}, "run_times": {"this_property": ["HSE06 single point (12 atoms, 25 k-points): 18 s on 16 vCPUs (AMD EPYC).", "HSE06 single point, 6 runs (109 atoms, 4 k-points, charged cell): 6.2 to 12 min each on 32 vCPUs, summing to 50 min.", "r²SCAN+rVV10 single point (12 atoms, 25 k-points): 9 s on 4 vCPUs (Intel Xeon).", "r²SCAN+rVV10 single point, 6 runs (109 atoms, 4 k-points, charged cell): 58 to 69 s each on 16 vCPUs, summing to 6.2 min.", "The learned potential PET-MAD, relaxations and nudged elastic bands for an interstitial's hops (109 atoms, at least 4 paths, minima and saddles relaxed again with 325 atoms): 18 min on 16 vCPUs (AMD EPYC).", "The learned potential PET-MAD, finite-difference Hessian to precondition DFT's steps, 3 runs (109 atoms): 2.0 to 2.3 min each on 4 vCPUs (AMD EPYC), summing to 6.6 min.", "Together these used 34 vCPU-hours."]}}